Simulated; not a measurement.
{"formula": "K2Tc3S6", "space_group": "C2/c", "property": "refractive index and optical absorption", "method": {"name": "r²SCAN by independent particles, moved to HSE06's gap, without excitons, local fields, phonons or spin–orbit coupling", "program": "dft", "known_error": "In our tests on 54 crystals with direct gaps over 1.2 eV, it missed the refractive index measured below the gap by 3% on average, while Abbe numbers were about a quarter too high, and absorption near the edge was often only half the measured."}, "notes": ["The onsets share the error of HSE06's gap. In our tests on 150 semiconductors to which it gave 1 to 4 eV, HSE06 missed the measured gap by 0.3 eV on average, and was up to about 1 eV too narrow in ionic ones.", "Coordinates of k are in the reciprocal axes of the conventional cell.", "The remaining notes are on the crystal's structure and ground state.", "The gap in r²SCAN is typically 20 to 30% too narrow, by our tests."], "caution": "Some of these results are doubtful; see the notes after them.", "values": {"refractive_index_at_long_wavelengths": 2.97, "electronic_permittivity": 8.83, "refractive_index_at_589_nm": 3.76, "refractive_index_at_589_nm_by_polarisation": {"at 10° from a": 3.52, "at 12° from c": 3.85, "along b": 3.91}, "birefringence_at_long_wavelengths": 0.124, "birefringence_at_589_nm": 0.392, "abbe_number": null, "onset_of_direct_absorption_at_1_per_μm_eV": 1.88, "onset_above_band_gap_eV": 0.11, "onset_of_direct_absorption_at_10_per_μm_eV": 2.2, "direct_absorption_at_589_nm_per_μm": 6.2, "efficiency_of_an_ideal_solar_cell_0.5_μm_thick_by_direct_absorption_percent": 23.7}, "structure": {"cell": {"a": 16.531, "b": 9.76, "c": 11.903, "beta": 91.49}, "sites": [["K", "4e", 0, 0.1055, 0.25], ["K", "4e", 0, 0.7137, 0.25], ["K", "8f", 0.1165, 0.2585, 0.0202], ["Tc", "8f", 0.1571, 0.3467, 0.4747], ["Tc", "8f", 0.2079, 0.1067, 0.4164], ["Tc", "8f", 0.2076, 0.1765, 0.6285], ["S", "8f", 0.0296, 0.471, 0.4261], ["S", "8f", 0.0842, 0.1392, 0.5187], ["S", "8f", 0.1481, 0.0849, 0.8033], ["S", "8f", 0.1645, 0.2772, 0.2829], ["S", "8f", 0.1644, 0.4057, 0.6684], ["S", "8f", 0.2428, 0.4618, 0.9334]], "relaxed_in": "r²SCAN", "starting_structure": "a calculated one from the Materials Project"}, "ground_state": {"method": "r²SCAN", "program": "dft", "energy_above_hull_meV_per_atom": 0, "magnetic_order": "none"}, "notes_on_the_results": {"notes": ["Every transition is moved up by 0.50 eV, which makes the least direct gap 1.77 eV, as in HSE06. That is also its band gap.", "The transition across r²SCAN's least direct gap, at the zone-boundary point k = (1, 0, 0), is forbidden or nearly so: its Kane energy 2|p|²/m is under 0.01 eV. The first transition at that point whose mean Kane energy is 1 eV or more lies 1.00 eV higher.", "Some polarisation reaches 1 per μm at 1.85 eV, and at 2.01 eV all of them do, a spread of 0.16 eV. The first polarisation lies at 46° from a and the last along b, 90° apart.", "Up to 9 eV, the mean ε₂, smoothed by 0.1 eV, has peaks of 12 at 3.3 eV, 10 at 4.4 eV, 9.3 at 5.8 eV and 4.4 at 8.2 eV.", "Light of 589 nm lies above the direct gap, so the index there is the real part of a complex one, which we haven't tested and which can change fast with the wavelength. The mean index rises by 0.0486 from 656 to 486 nm, for an Abbe number of 57.0, which doesn't count, since the crystal absorbs at or near those wavelengths.", "Sunlight (AM1.5G) offers 20.5 mA/cm² above the band gap of 1.77 eV, of which a film 500 nm thick on a mirror, with no reflection at its front, absorbs 17.5. With only the radiative loss of a perfect absorber with that gap, a film's efficiency would be 23.7%."]}, "run_times": {"this_property": ["HSE06 single point with band energies (44 atoms, 9 k-points, bands at 5 k-points): 42 s on 32 vCPUs (AMD EPYC).", "r²SCAN single point with independent-particle optics (44 atoms, 18 k-points, 438 bands, k·p interpolation between the k-points): 83 s on 16 vCPUs (AMD EPYC).", "r²SCAN single point with independent-particle optics (44 atoms, 18 k-points, 1 k-point for the optics, 122 empty bands): 32 s on 16 vCPUs (AMD EPYC).", "Together these used 53 vCPU-minutes."]}}